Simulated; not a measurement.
{"formula": "Sr4PtO6", "space_group": "R-3c", "property": "quasiparticle band gap", "method": {"name": "G₀W₀ from r²SCAN, without phonons or spin–orbit coupling, but for the values that name the coupling", "program": "dft", "known_error": "In our tests on nine compounds of Fe, Co, Ni, Ru or Pt without moments, whose gaps are under 3 eV, G₀W₀ from r²SCAN missed the measured gap by 0.25 eV on average, and was usually too wide."}, "notes": ["For the gap with spin–orbit coupling, each band edge is moved as the coupling moves it in r²SCAN.", "Excitons absorb light below this gap: by some tens of meV in a covalent semiconductor, by up to several tenths of an eV in an oxide, and by 1 to 4 eV where molecular ions or separate groups, such as NO₂⁻ or VO₄³⁻, hold them.", "The DFT code gives the quasiparticle levels, and our own scripts extrapolate them in plane waves and k-points and interpolate them onto a denser mesh of k-points.", "Coordinates of k are in the reciprocal axes of the conventional cell."], "structure": {"cell": {"a": 9.749, "c": 11.913}, "sites": [["Sr", "6a", 0, 0, 0.25], ["Sr", "18e", 0.368, 0, 0.25], ["Pt", "6b", 0, 0, 0], ["O", "36f", 0.0272, 0.1852, 0.4]], "relaxed_in": "r²SCAN", "starting_structure": "a measured one from the Crystallography Open Database"}, "values": {"band_gap_eV": 4.46, "gap_type": "direct, or nearly so", "valence_top_at": "Γ", "conduction_bottom_at": "Γ", "least_direct_gap_eV": 4.46, "numerical_error_eV": 0.06, "quasiparticle_weight_at_valence_top": 0.77, "quasiparticle_weight_at_conduction_bottom": 0.78, "gap_between_the_same_states_in_r²SCAN_eV": 2.66, "gap_between_the_same_states_with_bare_exchange_eV": 12.4, "band_gap_with_spin_orbit_eV": 4.41, "least_direct_gap_with_spin_orbit_eV": 4.41}, "ground_state": {"method": "r²SCAN", "program": "dft", "energy_above_hull_meV_per_atom": 0, "band_gap_eV": 2.66, "band_gap_with_spin_orbit_eV": 2.62, "magnetic_order": "none"}, "notes_on_the_results": {"notes": ["Other k-points, in another valley or along a flat band, lie so near an edge in energy that whether the gap is direct is too close to tell. Taken at face value, the valence band is 0.04 eV lower at the zone-boundary point k = (0.5, 0.5, 0) than at Γ, and the conduction band is about as high at a point near k = (0.29, 0, 0.5) as at Γ.", "On 16 k-points, with the screening and the empty bands cut off at 100 eV, G₀W₀'s gap is an unconverged 4.33 eV. Extrapolating the mesh, from 8 and 16 points, changes that by −0.01 eV. Extrapolating the basis, by runs with harder PAW files and cutoffs of up to 260 eV on a coarser mesh, and by a remainder that is fitted to higher cutoffs in small cells, changes it by +0.13 eV. The numerical error is about ±0.06 eV, mostly from the basis."]}, "run_times": {"this_property": ["G₀W₀@r²SCAN quasiparticle energies with their ground state, 3 runs (22 atoms): from 17 s (4 k-points, 836 bands, 100 eV screening cutoff) to 42 s (4 k-points, 893 bands, 105 eV screening cutoff) on 4 vCPUs (AMD EPYC), summing to 92 s.", "G₀W₀@r²SCAN quasiparticle energies with their ground state, 2 runs (22 atoms): 16 s (16 k-points, 836 bands, 100 eV screening cutoff) and 23 s (4 k-points, 1,667 bands, 165 eV screening cutoff) on 16 vCPUs (AMD EPYC).", "G₀W₀@r²SCAN quasiparticle energies with their ground state (22 atoms, 4 k-points, 3,206 bands, 260 eV screening cutoff): 35 s on 60 vCPUs (Intel Xeon).", "r²SCAN single point with band energies (22 atoms, 32 k-points, bands at 1 k-point): 7 s on 4 vCPUs (AMD EPYC).", "r²SCAN+SOC single point with band energies (22 atoms, 32 k-points, with a search for the band edges over many further k-points): 18 s on 16 vCPUs (AMD EPYC).", "Together these used 57 vCPU-minutes."]}}